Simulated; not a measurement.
{"material": "ZrO2 with Gd on 3.12% of the cation sites and Ta on 3.12% of the cation sites, stress-free", "series": ["Fluorite oxides with 1 Gd on cation sites and 1 Ta on cation sites, in a cell of 32 formula units, stress-free: the host changes", "ZrO2 with 1 X on cation sites and 1 Ta on cation sites, in a cell of 32 formula units, stress-free: the element X changes", "ZrO2 with n Gd on cation sites and n Ta on cation sites, in a cell of 32 formula units, stress-free: the number n changes"], "method": "Plane-wave PAW DFT in our DFT code, with static nuclei, in a neutral periodic cell of 32 formula units, Zr30GdTaO64. Structures were searched with the learned potential PET-MAD, which also proposed the steps, and relaxed on r²SCAN+rVV10's forces at the k-point (¼, ¼, ¼). Values in r²SCAN, PBEsol and LDA are each relaxed again in that functional, on its own lattice, and HSE06's are single points on the r²SCAN+rVV10 structures. Energies, gaps and charges are taken on four k-points that include Γ, after a search for lower electronic states, which also tries spin in the main method, and in the others if the gap is narrow. A gap is between the last filled and the first empty level there, a defect's included. The smooth cutoff is centred at 570 eV, or 510 eV in HSE06. The cell's edges are free and its angles held. The polar phase's long axis is a, its polar and spacer layers alternate along b, and its polar axis is c. Space groups are those of the pure oxides. The starting state was tested for a plateau by relaxing its atoms further, towards 0.001 eV/Å, and then its cell if they moved, and any fall of over 0.5 meV per formula unit was kept. The reversed states and any minimum on a route weren't tested so. The cations are in one fixed quasi-random arrangement. The 4f shell of Gd is held in the core. VASP 6.6.1 repeated the r²SCAN+rVV10 points at (¼, ¼, ¼) and 600 eV. Coordinations are Hoppe's effective ones, with their weighted bond lengths. The dopants' and vacancies' sites aren't searched again in the reversed state, so it can differ in energy. Uniform reversal is a climbing elastic band on which the rows of anions along c are held in step, as is the ions' net shift along a and b. The atoms are otherwise free. A barrier is its top over the starting state. That top wasn't tested for a second unstable direction, so a lower way may lie beside it. The polarisation is half the charge that a reversal moves along c, by Berry phases. Those phases, and the images' and the reversed state's energies, are at (¼, ¼, ¼). The steepest slope is the field along c at which the band's own path would run downhill throughout. Nothing is relaxed in a field, so it only estimates the intrinsic coercive field. Real films switch by nuclei and moving walls, at lower fields. The free path holds no atoms, and its barrier depends on the cell's size. It was searched with PET-MAD, on which its way between the saddles rests. The other methods have only the saddle that is highest in the main one.", "known_errors": ["The checks against measurements give mean differences, for r²SCAN+rVV10 unless another method is named. Our marks were set beforehand. A value's is in brackets, and changes between compositions or stresses have to be within 50% of their size, with 80% going the right way.", "The polarisation by the tetragonal route, against spontaneous ones inferred from Y-doped HfO2 films: 12% off on 3 values (mark 20%). This met our marks.", "That polarisation, against √3 times the remanent one of (111) HfO2 films with Ce, Y or Zr: 2.1 times as large on 5 values (mark 20%); the changes are 46% off; 2 of 2 go the right way. This missed our marks. A remanent value counts only the part of a film that is polar and switches.", "The steepest slope of a uniform reversal's energy against its polarisation, on the route where it's least, against the coercive fields along c of (111) HfO2 films with Ce, Y or Zr: 7.7 times as large on 5 values (mark 50%). This missed our marks. Films switch by nuclei and moving walls.", "Barriers have no measured values. Other dopants weren't checked, nor the effects of vacancies or strain.", "VASP's r²SCAN+rVV10 differs by 4% on 22 barriers (of 74 meV per formula unit on average).", "In undoped crystals, on 24 barriers (of 106 meV per formula unit on average), the differences from the RPA are 5% for r²SCAN+rVV10, 7% for r²SCAN, 5% for PBEsol, 9% for LDA and 12% for HSE06.", "The free path is searched twice, the second time harder, and the lower sound one is kept. ", "Our DFT code warns that the Berry phases' mesh is coarse, but 2×2×4 k-points changed 15 polarisations by 0.3% at most.", "Another quasi-random arrangement of the dopants changed 48 uniform barriers by 11% on average, and 37 meV per formula unit at most."], "doubts": ["Some of these results are doubtful; see the notes after them."], "starting_state": {"r²SCAN+rVV10": {"a_b_c_A": [5.277, 5.068, 5.09], "volume_per_cation_site_A3": 34.03, "by_element": {"Gd": {"coordination": 6.8, "bond_A": 2.29, "bader_charge_e": 2.21}, "Zr": {"coordination": 6.7, "bond_A": 2.146, "bader_charge_e": 2.69}, "Ta": {"coordination": 6.5, "bond_A": 2.046, "bader_charge_e": 3.04}, "O": {"coordination": 3.4, "bond_A": 2.144, "bader_charge_e": -1.34}}, "mean_anion_shifts_from_fluorite_A": {"tetragonal_along_a": 0.358, "polar_along_c": 0.287, "antipolar_along_c": 0.281}}, "gap_eV": {"r²SCAN+rVV10": 4.14, "HSE06": 5.25}}, "uniform_reversal": {"by the tetragonal structure": {"motion": "The threefold oxygens go back through their fluorite sites, and the same layers end polar.", "barrier_meV_per_formula_unit": {"r²SCAN+rVV10": 38.5, "r²SCAN": 37.0, "PBEsol": 38.1, "LDA": 35.8, "HSE06": 37.4, "r²SCAN+rVV10 in VASP": 38.2}, "polarisation_uC_per_cm2": {"r²SCAN+rVV10": 53.3, "r²SCAN": 51.1, "PBEsol": 54.0, "LDA": 56.1}, "steepest_slope_as_a_field_there_and_back_MV_per_cm": {"r²SCAN+rVV10": [10.1, 10.3], "r²SCAN": [9.7, 9.6], "PBEsol": [10.5, 10.2], "LDA": [10.4, 10.6]}, "reversed_state's_energy_meV_per_formula_unit": {"r²SCAN+rVV10": -2.4, "r²SCAN": -2.4, "PBEsol": -2.1, "LDA": -2.2}, "r²SCAN+rVV10": {"tetragonal_minimum": "yes", "anions'_mean_travel_against_the_cations_A": 0.575, "effective_charge_of_an_anion_over_that_travel_e": -1.97, "images": {"charge_switched_uC_per_cm2": [0.0, 7.4, 14.5, 21.8, 28.8, 40.2, 53.7, 66.9, 77.5, 85.1, 92.2, 99.3, 106.7], "energy_meV_per_formula_unit": [0.0, 6.5, 20.9, 34.2, 38.5, 30.9, 23.4, 30.4, 36.8, 32.0, 18.4, 4.0, -2.4], "largest_force_left_eV_per_A": 0.07}}, "top": {"r²SCAN+rVV10": {"a_b_c_A": [5.252, 5.095, 5.101], "volume_per_cation_site_A3": 34.12, "by_element": {"Gd": {"coordination": 7.3, "bond_A": 2.315, "bader_charge_e": 2.22}, "Zr": {"coordination": 6.3, "bond_A": 2.137, "bader_charge_e": 2.69}, "Ta": {"coordination": 5.3, "bond_A": 1.986, "bader_charge_e": 3.02}, "O": {"coordination": 3.1, "bond_A": 2.134, "bader_charge_e": -1.34}}, "mean_anion_shifts_from_fluorite_A": {"tetragonal_along_a": 0.306, "polar_along_c": 0.123, "antipolar_along_c": 0.092}}, "gap_eV": {"r²SCAN+rVV10": 4.36, "HSE06": 5.49}}}, "with the layers changing roles": {"motion": "The spacer layers turn polar as the polar ones turn into spacers. Halfway is the Pbcn structure, or the tetragonal one where the antipolar shift vanishes.", "barrier_meV_per_formula_unit": {"r²SCAN+rVV10": 101.8, "r²SCAN": 70.8, "PBEsol": 100.5, "HSE06": 52.8, "r²SCAN+rVV10 in VASP": 100.8}, "HSE06_along_the_band": {"about": "The r²SCAN+rVV10 top is image 5, where the start is 0. HSE06 was run on each inner image whose r²SCAN+rVV10 energy over the start is positive and exceeds 80% of HSE06's at that top, and its highest counts as its top. Its own path wasn't relaxed.", "energy_by_image_meV_per_formula_unit": {"2": 25.8, "3": 45.3, "4": 50.5, "5": 36.9, "6": 38.6, "7": 47.5, "8": 52.8, "9": 48.3, "10": 28.9}}, "another_way": "In r²SCAN+rVV10 this band keeps an antipolar shift halfway, as the Pbcn structure does. A second band to the same state, begun by the tetragonal structure, has a barrier of 38.8 meV per formula unit. So this route's other values aren't for the lowest way to that state.", "polarisation_uC_per_cm2": {"r²SCAN+rVV10": 53.4, "r²SCAN": 51.1, "PBEsol": 54.0, "LDA": 56.1}, "steepest_slope_as_a_field_there_and_back_MV_per_cm": {"r²SCAN+rVV10": [15.2, 14.6], "r²SCAN": [12.1, 11.8], "PBEsol": [14.8, 14.7]}, "reversed_state's_energy_meV_per_formula_unit": {"r²SCAN+rVV10": 0.0, "r²SCAN": 0.2, "PBEsol": 0.0, "LDA": -0.1}, "no_field": "In LDA the band takes another way, or is too irregular for one.", "antipolar_shift_near_halfway_A": {"r²SCAN+rVV10": 0.34, "r²SCAN": 0.34, "PBEsol": 0.35, "LDA": 0.01}, "r²SCAN+rVV10": {"anions'_mean_travel_against_the_cations_A": 0.575, "effective_charge_of_an_anion_over_that_travel_e": -1.97, "images": {"charge_switched_uC_per_cm2": [0.0, 10.8, 21.9, 32.4, 41.3, 53.0, 53.2, 57.7, 64.1, 72.3, 83.3, 95.9, 106.7], "energy_meV_per_formula_unit": [0.0, 11.9, 41.8, 75.1, 96.7, 101.9, 101.6, 100.6, 94.7, 77.3, 44.9, 11.9, 0.0], "largest_force_left_eV_per_A": 0.08}}, "top": {"r²SCAN+rVV10": {"a_b_c_A": [5.664, 5.011, 5.204], "volume_per_cation_site_A3": 36.92, "by_element": {"Gd": {"coordination": 5.8, "bond_A": 2.261, "bader_charge_e": 2.22}, "Zr": {"coordination": 5.7, "bond_A": 2.095, "bader_charge_e": 2.7}, "Ta": {"coordination": 5.7, "bond_A": 1.988, "bader_charge_e": 3.05}, "O": {"coordination": 2.8, "bond_A": 2.093, "bader_charge_e": -1.35}}, "mean_anion_shifts_from_fluorite_A": {"tetragonal_along_a": 0.545, "polar_along_c": 0.002, "antipolar_along_c": 0.351}}, "gap_eV": {"r²SCAN+rVV10": 4.73, "HSE06": 5.86}}}, "across the cation planes": {"motion": "The threefold oxygens go on through a plane of cations, by the Pbcm structure. That moves charge the opposite way to the other two routes.", "barrier_meV_per_formula_unit": {"r²SCAN+rVV10": 128.7, "r²SCAN": 141.6, "PBEsol": 133.7, "LDA": 130.1, "HSE06": 162.6, "r²SCAN+rVV10 in VASP": 129.5}, "polarisation_uC_per_cm2": {"r²SCAN+rVV10": 66.5, "r²SCAN": 68.1, "PBEsol": 66.4, "LDA": 66.2}, "steepest_slope_as_a_field_there_and_back_MV_per_cm": {"r²SCAN+rVV10": [13.7, 14.0], "r²SCAN": [14.6, 14.9], "PBEsol": [14.5, 14.9], "LDA": [14.5, 14.9]}, "reversed_state's_energy_meV_per_formula_unit": {"r²SCAN+rVV10": 0.1, "r²SCAN": 0.2, "PBEsol": 0.1, "LDA": 0.0}, "r²SCAN+rVV10": {"anions'_mean_travel_against_the_cations_A": 0.697, "effective_charge_of_an_anion_over_that_travel_e": -2.02, "images": {"charge_switched_uC_per_cm2": [0.0, 8.6, 19.2, 33.0, 49.2, 67.0, 84.4, 100.2, 113.8, 124.4, 132.9], "energy_meV_per_formula_unit": [0.0, 8.1, 33.2, 72.9, 112.1, 128.6, 112.2, 73.1, 33.2, 8.2, 0.1], "largest_force_left_eV_per_A": 0.08}}, "top": {"r²SCAN+rVV10": {"a_b_c_A": [5.301, 5.013, 4.993], "volume_per_cation_site_A3": 33.17, "by_element": {"Gd": {"coordination": 6.8, "bond_A": 2.306, "bader_charge_e": 2.2}, "Zr": {"coordination": 6.1, "bond_A": 2.129, "bader_charge_e": 2.68}, "Ta": {"coordination": 5.8, "bond_A": 2.003, "bader_charge_e": 3.02}, "O": {"coordination": 3.0, "bond_A": 2.113, "bader_charge_e": -1.34}}, "mean_anion_shifts_from_fluorite_A": {"tetragonal_along_a": 0.372, "polar_along_c": 0.626, "antipolar_along_c": 0.625}}, "gap_eV": {"r²SCAN+rVV10": 4.23, "HSE06": 5.28}}}}, "easiest_uniform_route": {"r²SCAN+rVV10": "by the tetragonal structure or with the layers changing roles (within 2 meV)", "note": "r²SCAN+rVV10 counts the second band with the layers changing roles. The other methods have only the first bands."}, "lowest_free_path_found": {"search": "PET-MAD relaxed 14 paths, towards 3 reversed states. The one that was kept, by its r²SCAN+rVV10 top, began as the route by the tetragonal structure, taken as a moving front. It has 3 high summits in PET-MAD, of which r²SCAN+rVV10 refined 1. No path began from the second, lower band with the layers changing roles, which might have led to a lower one.", "barrier_meV_per_formula_unit": {"r²SCAN+rVV10": 33.1, "r²SCAN": 32.6, "PBEsol": 32.4, "LDA": 27.7, "HSE06": 32.8, "r²SCAN+rVV10 in VASP": 32.8}, "r²SCAN+rVV10": {"barrier_eV_per_cell": 1.06, "barrier_over_the_lowest_uniform_one": 0.86, "rows_of_oxygen_at_the_top": {"under a fifth of the way": 2, "on their way": 6, "over four fifths of the way": 0}}, "top": {"r²SCAN+rVV10": {"a_b_c_A": [5.243, 5.094, 5.099], "volume_per_cation_site_A3": 34.04, "by_element": {"Gd": {"coordination": 7.6, "bond_A": 2.325, "bader_charge_e": 2.21}, "Zr": {"coordination": 6.4, "bond_A": 2.141, "bader_charge_e": 2.69}, "Ta": {"coordination": 5.7, "bond_A": 2.004, "bader_charge_e": 3.03}, "O": {"coordination": 3.2, "bond_A": 2.14, "bader_charge_e": -1.34}}, "mean_anion_shifts_from_fluorite_A": {"tetragonal_along_a": 0.301, "polar_along_c": 0.119, "antipolar_along_c": 0.087}}, "gap_eV": {"r²SCAN+rVV10": 4.4, "HSE06": 5.53}}}, "changes": {"from": "ZrO2, stress-free", "the barrier to uniform reversal by the tetragonal structure, in meV per formula unit": {"r²SCAN+rVV10": -3.7, "r²SCAN": -3.8, "PBEsol": -3.4, "LDA": -3.2, "HSE06": -3.7, "methods_agree_on_the_sign": "yes"}, "the barrier to uniform reversal with the layers changing roles, in meV per formula unit": {"r²SCAN+rVV10": -7.3, "r²SCAN": -8.4, "PBEsol": -7.5, "HSE06": -6.7, "methods_agree_on_the_sign": "yes among these, but there is no value in LDA", "note": "The other case's record lists a doubt on this."}, "the barrier to uniform reversal across the cation planes, in meV per formula unit": {"r²SCAN+rVV10": -0.4, "r²SCAN": -0.8, "PBEsol": -1.1, "LDA": -0.6, "HSE06": -1.2, "methods_agree_on_the_sign": "too close to tell"}, "the barrier on the lowest free path found, in meV per formula unit": {"r²SCAN+rVV10": -9.1, "r²SCAN": -8.2, "PBEsol": -9.2, "LDA": -10.6, "HSE06": -8.1, "methods_agree_on_the_sign": "yes", "note": "The two paths differ in kind, as only one has its rows in step at its top."}, "the polarisation that reverses by the tetragonal structure, in μC/cm²": {"r²SCAN+rVV10": -0.4, "r²SCAN": -0.6, "PBEsol": -0.5, "LDA": -0.3, "methods_agree_on_the_sign": "too close to tell"}, "the polarisation that reverses across the cation planes, in μC/cm²": {"r²SCAN+rVV10": 0.0, "r²SCAN": 0.3, "PBEsol": 0.2, "LDA": 0.1, "methods_agree_on_the_sign": "too close to tell"}}, "r²SCAN+rVV10_structure_at_the_top_by_the_tetragonal_structure": {"cell_A": [[10.504, 0.0, 0.0], [0.0, 10.19, 0.0], [0.0, 0.0, 10.202]], "fractional_positions": {"Gd": "0.0027 0.0015 0.0152", "Zr": "0.0079 0.0046 0.5123; 0.9933 0.2494 0.2623; 0.9967 0.2474 0.7609; 0.0017 0.5026 0.0113; 0.0053 0.5052 0.5133; 0.9934 0.7492 0.2638; 0.9950 0.7487 0.7634; 0.2430 0.0039 0.2598; 0.2434 0.0016 0.7591; 0.2561 0.2429 0.0049; 0.2587 0.2461 0.5105; 0.2436 0.5014 0.7608; 0.2585 0.7497 0.0106; 0.2572 0.7445 0.5095; 0.5055 0.0023 0.0116; 0.5080 0.0005 0.5097; 0.4953 0.2454 0.2618; 0.4949 0.2444 0.7608; 0.5079 0.5046 0.0080; 0.5096 0.4987 0.5109; 0.4961 0.7472 0.2573; 0.4920 0.7458 0.7580; 0.7436 0.0080 0.2600; 0.7453 0.0002 0.7637; 0.7559 0.2482 0.0109; 0.7589 0.2465 0.5144; 0.7425 0.5056 0.2609; 0.7445 0.5034 0.7611; 0.7574 0.7499 0.0102; 0.7562 0.7492 0.5117", "Ta": "0.2406 0.5028 0.2559", "O": "0.1468 0.1388 0.1439; 0.1038 0.1377 0.3907; 0.1493 0.1287 0.6354; 0.1143 0.1412 0.8839; 0.0858 0.3960 0.1624; 0.1712 0.3940 0.3974; 0.0930 0.3824 0.6471; 0.1608 0.3916 0.9070; 0.1535 0.6264 0.1436; 0.1030 0.6339 0.3905; 0.1475 0.6307 0.6406; 0.1009 0.6345 0.8948; 0.1032 0.8761 0.1640; 0.1669 0.8938 0.4137; 0.0871 0.8879 0.6580; 0.1625 0.8818 0.9003; 0.3939 0.1249 0.1360; 0.3551 0.1118 0.3891; 0.3982 0.1166 0.6372; 0.3565 0.1126 0.8879; 0.3298 0.3701 0.1631; 0.4177 0.3525 0.4134; 0.3395 0.3602 0.6591; 0.4113 0.3581 0.9107; 0.3959 0.6179 0.1365; 0.3457 0.6062 0.3795; 0.3972 0.6167 0.6319; 0.3531 0.6159 0.8856; 0.3467 0.8679 0.1544; 0.4153 0.8510 0.4109; 0.3378 0.8587 0.6574; 0.4120 0.8577 0.9082; 0.6421 0.1341 0.1382; 0.6044 0.1314 0.3878; 0.6481 0.1301 0.6388; 0.6026 0.1339 0.8902; 0.5832 0.3905 0.1586; 0.6657 0.3872 0.4067; 0.5907 0.3855 0.6570; 0.6607 0.3906 0.9075; 0.6461 0.6336 0.1378; 0.5997 0.6307 0.3876; 0.6473 0.6307 0.6378; 0.6033 0.6351 0.8876; 0.5926 0.8886 0.1571; 0.6630 0.8883 0.4055; 0.5887 0.8857 0.6560; 0.6573 0.8911 0.9088; 0.8852 0.1306 0.1467; 0.8541 0.1155 0.3937; 0.8996 0.1201 0.6398; 0.8503 0.1231 0.8850; 0.8382 0.3732 0.1509; 0.9156 0.3620 0.4084; 0.8413 0.3652 0.6559; 0.9126 0.3607 0.9058; 0.8983 0.6247 0.1393; 0.8514 0.6167 0.3909; 0.8978 0.6187 0.6411; 0.8511 0.6115 0.8934; 0.8430 0.8687 0.1555; 0.9144 0.8605 0.4089; 0.8385 0.8652 0.6521; 0.8973 0.8564 0.8960"}}, "notes_on_the_results": {"doubts": ["In LDA the band with the layers changing roles settled on another way than in r²SCAN+rVV10, so its top (35.7 meV per formula unit) isn't counted as this route's barrier.", "In r²SCAN+rVV10 the band with the layers changing roles turns sharply at its highest image, which thus wasn't climbing when the band ended. So that barrier is only that image's height, and may be no saddle's."]}, "run_times": ["tighter r²SCAN+rVV10 relaxations of the phases in our DFT code, 12 runs (96 atoms): 48 to 455 s each on 8 vCPUs (AMD EPYC, Intel Xeon).", "one route's r²SCAN+rVV10 relaxations and elastic bands in our DFT code, with starts and steps from PET-MAD, 4 runs (96 atoms): 503 to 1,342 s each on 8 vCPUs (AMD EPYC).", "a search for paths with PET-MAD, and its r²SCAN+rVV10 saddles in our DFT code, 2 runs (96 atoms): 1,227 to 2,234 s each on 16 vCPUs (AMD EPYC).", "r²SCAN+rVV10 single points in our DFT code, with a search for lower electronic states and Bader charges (96 atoms): 743 s on 16 vCPUs (AMD EPYC).", "the phases, bands and saddle relaxed again in r²SCAN, in our DFT code, with steps from PET-MAD (96 atoms): 2,051 s on 8 vCPUs (AMD EPYC).", "tighter r²SCAN relaxations of the phases in our DFT code (96 atoms): 344 s on 8 vCPUs (Intel Xeon).", "r²SCAN single points in our DFT code, with a search for lower electronic states (96 atoms): 252 s on 16 vCPUs (AMD EPYC).", "the phases, bands and saddle relaxed again in PBEsol, in our DFT code, with steps from PET-MAD (96 atoms): 1,188 s on 8 vCPUs (AMD EPYC).", "tighter PBEsol relaxations of the phases in our DFT code (96 atoms): 274 s on 8 vCPUs (Intel Xeon).", "PBEsol single points in our DFT code, with a search for lower electronic states (96 atoms): 259 s on 16 vCPUs (AMD EPYC).", "the phases, bands and saddle relaxed again in LDA, in our DFT code, with steps from PET-MAD (96 atoms): 1,716 s on 8 vCPUs (AMD EPYC).", "tighter LDA relaxations of the phases in our DFT code (96 atoms): 101 s on 8 vCPUs (AMD EPYC).", "LDA single points in our DFT code, with a search for lower electronic states (96 atoms): 213 s on 16 vCPUs (AMD EPYC).", "HSE06 single points in our DFT code, with a search for lower electronic states (96 atoms): 60 s on one H200.", "r²SCAN+rVV10 single points in our DFT code, with a search for lower electronic states and Berry phases (96 atoms): 1,431 s on 16 vCPUs (AMD EPYC).", "r²SCAN single points in our DFT code, with a search for lower electronic states and Berry phases (96 atoms): 1,049 s on 16 vCPUs (AMD EPYC).", "PBEsol single points in our DFT code, with a search for lower electronic states and Berry phases (96 atoms): 816 s on 16 vCPUs (AMD EPYC).", "LDA single points in our DFT code, with a search for lower electronic states and Berry phases (96 atoms): 701 s on 16 vCPUs (AMD EPYC).", "r²SCAN+rVV10 single points in our DFT code, with a search for lower electronic states, 3 runs (96 atoms): 121 to 140 s each on 16 vCPUs (AMD EPYC, Intel Xeon).", "HSE06 single points in our DFT code, with a search for lower electronic states (96 atoms): 74 s on one H100."]}